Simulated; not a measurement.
{"formula": "Ca4Sb2S", "space_group": "I4/mmm", "property": "relaxed structure and formation energy", "method": {"name": "r²SCAN+rVV10", "program": "dft"}, "notes": ["A learned potential took the relaxation's first steps, and DFT finished it. No distortion of lower symmetry was looked for, except any that an order of spins or orbitals brings, so the crystal may be unstable against one.", "The values with spin–orbit coupling rest on a further run, with no atom moved. All the others leave it out.", "The hull is built from a list of measured and predicted phases of these elements, in the same method. Most of those were relaxed by a learned potential and then loosely by DFT, which in a few left the potential's cell as it was.", "A label such as Ca1 counts that element's sites, in the structure's order.", "The formation energy is relative to fcc Ca, rhombohedral Sb and orthorhombic S₈.", "Without spin–orbit coupling, a narrow gap in r²SCAN+rVV10 of a compound of Sb, Te, Hg or Tl can be too wide as well as too narrow.", "With spin–orbit coupling a gap in r²SCAN+rVV10 is usually too narrow, so it needn't be nearer the real one than the gap without."], "structure": {"cell": {"a": 5.121, "c": 16.317}, "sites": [["Ca", "4c", 0, 0.5, 0], ["Ca", "4e", 0, 0, 0.1755], ["Sb", "4e", 0, 0, 0.3651], ["S", "2a", 0, 0, 0]], "relaxed_in": "r²SCAN+rVV10", "before_relaxation": {"source": "a calculated one from the Alexandria database", "space_group": "I4/mmm", "cell": {"a": 5.164, "c": 16.42}, "sites": [["Ca", "4c", 0, 0.5, 0], ["Ca", "4e", 0, 0, 0.1755], ["Sb", "4e", 0, 0, 0.3651], ["S", "2a", 0, 0, 0]]}}, "values": {"formation_energy_eV_per_atom": -1.484, "energy_above_hull_meV_per_atom": 96, "cohesive_energy_eV_per_atom": 3.99, "band_gap_eV": 1.14, "gap_is_direct": false, "least_direct_gap_eV": 1.3, "density_g_per_cm3": 3.38, "volume_Å3_per_atom": 30.57, "magnetic_order": "none", "formation_energy_with_spin_orbit_eV_per_atom": -1.483, "band_gap_with_spin_orbit_eV": 1.02, "least_direct_gap_with_spin_orbit_eV": 1.18, "dimensions_of_bonding": 3, "is_polar": false, "nearest_neighbours_Å": {"Ca–S": 2.56, "Ca–Sb": 3.09}, "neighbours": {"Ca1": "2 S at 2.56 Å (180° apart) and 4 Sb at 3.38 Å", "Ca2": "1 S at 2.86 Å and 5 Sb (1 at 3.09 and 4 at 3.68 Å)", "Sb": "9 Ca (1 at 3.09, 4 at 3.38 and 4 at 3.68 Å)", "S": "6 Ca (4 at 2.56 and 2 at 2.86 Å) [SCa₆ octahedron, uneven bonds]"}, "shortest_distances_of_other_pairs_Å": {"Ca–Ca": 3.62}, "lowest_mixture_of_other_formulas": [{"formula": "Ca16Sb11", "space_group": "P-42_1m", "share_of_atoms": 0.551, "formation_energy_eV_per_atom": -1.224, "structure_is_from": "Alexandria"}, {"formula": "CaS", "space_group": "Fm-3m", "share_of_atoms": 0.286, "formation_energy_eV_per_atom": -2.485, "structure_is_from": "the Materials Project"}, {"formula": "Ca5Sb3", "space_group": "Pnma", "share_of_atoms": 0.163, "formation_energy_eV_per_atom": -1.196, "structure_is_from": "the Materials Project"}], "energy_above_that_mixture_meV_per_atom": 96}, "notes_on_the_results": {"notes": ["Another structure of this formula, one from the Materials Project in space group I-42d, lies 28 meV per atom below the crystal. That structure has a formation energy of −1.512 eV per atom and 27.9 Å³ per atom, and is listed with 14 atoms in its primitive cell. On its own mesh of k-points, that structure's gap is 1.5 eV in r²SCAN+rVV10.", "No moments survive from a start with parallel spins.", "The band gap is indirect, from Γ to the zone-boundary point k = (0, 0, 1). The least direct gap lies at Γ. Here k is in the reciprocal axes of the conventional cell."], "on_the_method": {"known_error": "On compounds with a large volume per atom in our tests, it missed measured formation enthalpies by 0.06 eV per atom and volumes by 1.7% on average. Its competing phases and elements may have used any of our builds. Put on one zero, their energies agreed within 0.13 meV per atom in nine of ten, but about one magnetic run in fifty ended in another state."}}, "run_times": {"relaxation_and_ground_state": ["The learned potential PET-MAD, first guess at the structure, which DFT may not use (7 atoms): 12 s on 4 vCPUs (AMD EPYC).", "r²SCAN+rVV10 single point, 3 runs (7 atoms): from 8 s (200 k-points) to 10 s (75 k-points, spin-polarised) on 4 vCPUs (AMD EPYC), summing to 26 s.", "r²SCAN+rVV10 relaxation (7 atoms, 75 k-points, 5 steps): 16 s on 4 vCPUs (AMD EPYC).", "r²SCAN+rVV10 single point with band energies, 2 runs (7 atoms, 75 k-points): 8 s (bands at 12 k-points) and 12 s (bands at 49 k-points) on 4 vCPUs (AMD EPYC).", "r²SCAN+rVV10+SOC single point with band energies (7 atoms, 32 k-points, bands at 9 k-points): 12 s on 4 vCPUs (AMD EPYC).", "r²SCAN+rVV10+SOC single point with band energies (7 atoms, 32 k-points, with a search for the band edges over many further k-points): 9 s on 16 vCPUs (AMD EPYC).", "Together these used 8.1 vCPU-minutes."]}}